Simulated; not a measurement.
{"formula": "AgAlGeSe4", "space_group": "I-4", "property": "Seebeck coefficient against doping and temperature", "of": {"carriers": "holes"}, "method": {"name": "Boltzmann equation at a constant relaxation time, on r²SCAN's bands with spin–orbit coupling and without rVV10", "program": "The DFT code and BoltzTraP2 26.3.1", "known_error": "In our only tests with gaps over 1 eV in r²SCAN, on three oxides and TiCoSb, whose gaps reach 2.2 eV, it fell short of all 14 measured coefficients, typically by a third."}, "notes": ["BoltzTraP2 interpolated the bands from 277 k-points that symmetry leaves distinct, and misses further points near the edges by about 1 meV.", "Each mass is that of one parabolic band with as many holes and the same conductivity or Seebeck coefficient.", "The values without an axis are for grains of all orientations side by side.", "While one sign of carrier conducts, the coefficient depends on how the relaxation time changes with energy, and not on its length. The second set of values has scattering in proportion to the density of states, which in doped crystals missed measurements by more, nearly always falling short, and sometimes had the wrong sign.", "Doping only moves the Fermi level in the static crystal's bands, which is crude at 10²¹ per cm³. Phonon drag and polarons are left out, and whether the crystal can be so doped or so heated isn't calculated.", "The remaining notes are on the crystal's structure and ground state.", "r²SCAN+rVV10 puts Cu's and Ag's filled d levels too high, so such a compound's gap is typically 0.6 to 1.1 eV too narrow, and can close."], "caution": "Some of these results are doubtful; see the notes after them.", "structure": {"cell": {"a": 5.79, "c": 10.365}, "sites": [["Ag", "2a", 0, 0, 0], ["Al", "2c", 0, 0.5, 0.25], ["Ge", "2b", 0, 0, 0.5], ["Se", "8g", 0.223, 0.2377, 0.6389]], "relaxed_in": "r²SCAN+rVV10", "starting_structure": "a calculated one, made by putting other elements into a structure from the Materials Project or the Crystallography Open Database and relaxing it with the learned potential PET-OMat"}, "values": {"net_doping_per_cm3": [1e+18, 1e+19, 1e+20, 1e+21], "seebeck_coefficient_microvolt_per_K": {"300 K": [695, 497, 305, 134], "600 K": [774, 576, 378, 182], "900 K": [805, 607, 409, 210]}, "seebeck_coefficient_with_scattering_by_density_of_states_microvolt_per_K": {"300 K": [580, 383, 200, 79], "600 K": [710, 512, 317, 141], "900 K": [768, 571, 374, 186]}, "seebeck_coefficient_by_axis_microvolt_per_K": {"a": {"300 K": [689, 492, 299, 127], "600 K": [769, 571, 373, 178], "900 K": [802, 604, 406, 208]}, "c": {"300 K": [716, 518, 327, 155], "600 K": [790, 591, 393, 195], "900 K": [813, 615, 416, 216]}}, "conductivity_over_relaxation_time_1e18_per_ohm_m_s": {"300 K": [0.018, 0.18, 1.8, 16], "600 K": [0.014, 0.14, 1.4, 13], "900 K": [0.011, 0.11, 1.1, 10]}, "conductivity_over_relaxation_time_by_axis_1e18_per_ohm_m_s": {"a": {"300 K": [0.022, 0.22, 2.1, 19], "600 K": [0.016, 0.16, 1.6, 14], "900 K": [0.012, 0.12, 1.2, 11]}, "c": {"300 K": [0.012, 0.12, 1.2, 12], "600 K": [0.01, 0.1, 1.0, 10], "900 K": [0.0087, 0.087, 0.87, 8.3]}}, "undoped_seebeck_coefficient_microvolt_per_K": {"900 K": -547}, "undoped_seebeck_coefficient_with_scattering_by_density_of_states_microvolt_per_K": {"900 K": -975}, "undoped_seebeck_coefficient_by_axis_microvolt_per_K": {"a": {"900 K": -458}, "c": {"900 K": -701}}, "undoped_conductivity_over_relaxation_time_1e18_per_ohm_m_s": {"900 K": 0.00016}, "undoped_conductivity_over_relaxation_time_by_axis_1e18_per_ohm_m_s": {"a": {"900 K": 0.00015}, "c": {"900 K": 0.00018}}, "undoped_carriers_of_each_sign_per_cm3": {"900 K": 3500000000000000.0}, "fermi_level_below_the_valence_band_top_eV": {"300 K": [-0.13, -0.07, -0.01, 0.07], "600 K": [-0.34, -0.22, -0.1, 0.03], "900 K": [-0.57, -0.39, -0.21, -0.02]}, "conductivity_mass_in_electron_masses": {"300 K": [1.5, 1.5, 1.6, 1.7], "600 K": [2.0, 2.0, 2.0, 2.2], "900 K": [2.5, 2.5, 2.5, 2.7]}, "seebeck_mass_in_electron_masses": {"300 K": [4.8, 4.8, 4.9, 5.2], "600 K": [4.4, 4.4, 4.4, 4.1], "900 K": [3.7, 3.7, 3.7, 3.5]}, "highest_power_factor_over_relaxation_time_1e10_W_per_m_K2_s": {"300 K": 30, "600 K": 43, "900 K": 45}, "doping_at_that_power_factor_per_cm3": {"300 K": 8e+20, "600 K": 1e+21, "900 K": 1e+21}, "seebeck_coefficient_at_that_power_factor_microvolt_per_K": {"300 K": 153, "600 K": 186, "900 K": 210}, "gap_of_these_bands_eV": 1.81}, "ground_state": {"method": "r²SCAN+rVV10", "program": "dft", "energy_above_hull_meV_per_atom": 0, "magnetic_order": "none"}, "notes_on_the_results": {"notes": ["The bands have a gap of 1.81 eV, against a gap of 1.82 eV without spin–orbit coupling.", "Within 0.3 eV of their top, the valence bands have maxima at a point near k = (0.04, 0.64, 0.01) (4 valleys, in one spin–orbit branch), at Γ (one valley, 0.02 eV lower), at a point near k = (0.04, 0.64, 0.01) (4 valleys, in one spin–orbit branch, 0.03 eV lower), at Γ (one valley, 0.12 eV lower) and further off at other points. Here k is in the reciprocal axes of the conventional cell. Valleys with a barrier of under 15 meV between them count as one. Where the coupling parts the spins, a valley that is named for a point may lie beside it.", "The undoped values hang on the gap, and the coefficient above all on the assumption that electrons and holes have the same relaxation time. At 900 K they hold only for a perfect crystal, since a real one's defects can outnumber so few carriers. At 900 K the coefficient can be tens of μV/K off, since the sums count no state over 18 kT from the Fermi level. At 300 and 600 K the gap is too wide for the sums to give them.", "The highest power factor is sought among the dopings of 10¹⁷ to 10²¹ per cm³ that give the coefficient the carriers' own sign, and leave the Fermi level within 0.5 eV of the gap. At 900 K it is still rising at one of those limits."]}, "run_times": {"this_property": ["r²SCAN single point, 2 runs (7 atoms): 7 s (4×4×4 k-mesh) and 15 s (245 k-points) on 4 vCPUs (AMD EPYC).", "r²SCAN single point with band energies, 2 runs (7 atoms, 4×4×4 k-mesh): 11 s (bands at 22 k-points) and 17 s (bands at 63 k-points) on 4 vCPUs (AMD EPYC).", "r²SCAN+SOC single point with band energies, 3 runs (7 atoms, 4×4×4 k-mesh): from 13 s (bands at 39 k-points) to 42 s (bands at 224 k-points) on 16 vCPUs (AMD EPYC), summing to 73 s.", "BoltzTraP2, band interpolation and Boltzmann transport (7 atoms, 10 bands, 277 irreducible k-points): 6 s on 4 vCPUs (Intel Xeon).", "BoltzTraP2, band interpolation and search for valleys (7 atoms, 10 bands, 277 irreducible k-points): 3 s on 4 vCPUs (Intel Xeon).", "Together these used 23 vCPU-minutes."]}}